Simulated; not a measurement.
{"material": "amorphous SiO₂/largely crystalline HfO₂ with an oxide layer of 75% Ga and 25% Mo", "family": "dipole layers between amorphous silica and largely crystalline hafnia", "design": {"dopant": "Mo", "codopant": "Ga", "share": 75}, "added_cations_1e14_per_cm2": {"Ga": 5.44, "Mo": 1.81}, "method": "Learned potentials made this structure. NEP89 quenched the two films, and PET-MAD relaxed them, and then, with every mass set to 25 u, melted the middle of the stack at 5000 K, held it at 3200 K for 4.5 ps, cooled it to 1400 K in 9 ps and then to 100 K, and relaxed it. r²SCAN at 500 eV (PAW, Γ point, dipole correction) then relaxed it for up to 12 steps, towards 0.12 eV/Å. Atoms tagged 0 stayed where the potentials put them, and those tagged 2 moved as one body. The undoped stacks' and crystalline oxides' values were calculated beforehand in the DFT code, with the same PAW files. A threshold shift is the vacuum step of a blank, which is the same stack with a layer of HfO₂, less this stack's.", "check_against_measurements": "This method missed its check: for six elements, differences between mean shifts were 0.32 V off, where 0.25 was allowed and predicting no change gives 0.44. That supports a large change's direction, and not its size. The other quantities are unchecked. No measured shift was compared for Ga. No measured shift was compared for Mo.", "limits": "There is no silicon channel, gate metal or fixed charge, and the layer was put at the interface by hand. The potentials have no explicit long-range electrostatics. PET-MAD's energies favour large dipoles more than r²SCAN's do, so it probably exaggerates differences between layers. The slab's free faces can set its gap. The melt's height is fixed by an assumed volume for each oxide, which the added thickness mostly repeats.", "note": "This is one small glass. Its step scatters from glass to glass by 0.6 to 1.2 V, depending on the layer, so only the mean of many is a prediction. A state's shares are as the DFT code divides it among the atoms, and another division would give other shares.", "zero_of_the_shifts": "The blank only adds HfO₂ to HfO₂, which should shift nothing, yet its vacuum step lies 0.26 ± 0.05 V from that of the stack with no layer, for an unknown cause. So the zero of these shifts is unsure by about that much, and those from the blank were mostly more negative than the measured ones.", "threshold_shift_of_all_cells_V": {"mean": 0.204, "standard_error": 0.068, "cells": 126, "mean_from_the_stack_with_no_layer": 0.467}, "r2SCAN": {"vacuum_step_hafnia_less_silica_eV": -1.097, "slab_gap_eV": 2.258, "highest_filled_state_shares": {"O": 0.93, "Si": 0.0, "Hf": 0.05, "Ga": 0.02, "Mo": 0.0}, "lowest_empty_state_shares": {"O": 0.38, "Si": 0.0, "Hf": 0.04, "Ga": 0.02, "Mo": 0.56}, "threshold_shift_V": -0.496, "largest_force_left_eV_per_angstrom": 0.704, "dopants": {"Ga": {"effective_coordination_number": 4.35, "oxygen_bond_angstrom": 1.889, "share_of_its_oxygens_on_Si": 0.17, "share_of_its_oxygens_on_Hf": 0.78}, "Mo": {"effective_coordination_number": 4.71, "oxygen_bond_angstrom": 1.849, "share_of_its_oxygens_on_Si": 0.0, "share_of_its_oxygens_on_Hf": 0.82}}, "Si_O_Si_bridges": 45, "oxygens_on_one_Si": 6, "O_O_bonds": 0}, "structure_from_the_learned_potentials": {"cell_angstrom": [10.5, 10.5, 29.0], "elements": "O O O Si O O Si O O Si Si Si O O Si Si O Si O Si O Si Si Si O O Si O Si O O O Si Si O O Si O O Si O O Si O O O O O O O O O O Si O Si Si O O Si O O O O O O O O Si O O O O O O O Hf Hf Hf Hf Hf Hf O Hf O Hf O O O O Hf O Hf O O O Hf O O Hf O O O O O O Hf Hf O O O O Hf Hf O O O O O O O O O O Hf O O O O O Hf Hf Hf Hf O Hf O Hf O O O O O Hf O O O O O O Ga O Ga O Ga O Ga O O Mo O O O Mo Ga O Ga", "tags": "10010000100000111011110111110010001010000100001011110011000110000111010121122221211111121222112222112211111121212121211121222121221122221212122111111111111111111111111", "positions_angstrom": [[0.705, 10.469, 13.072], [1.394, 6.51, 7.435], [8.62, 4.161, 5.178], [0.538, 6.94, 11.044], [8.257, 10.079, 8.718], [5.277, 7.773, 5.65], [3.845, 8.242, 6.218], [9.301, 0.424, 6.616], [5.562, 7.819, 10.347], [4.896, 7.31, 8.928], [1.675, 0.043, 8.804], [8.517, 4.153, 8.306], [9.757, 8.275, 7.349], [2.667, 0.768, 7.767], [8.418, 10.057, 10.357], [7.053, 1.721, 12.044], [5.512, 2.193, 12.089], [6.628, 7.547, 6.504], [3.927, 6.086, 9.545], [0.354, 0.173, 14.658], [4.092, 1.929, 9.938], [8.494, 7.563, 12.319], [4.367, 3.67, 6.221], [5.757, 6.668, 11.517], [9.87, 0.044, 10.856], [9.753, 6.425, 11.974], [7.136, 4.006, 10.547], [0.916, 8.415, 11.561], [2.022, 5.938, 6.053], [6.277, 7.185, 8.071], [8.351, 8.567, 11.057], [3.202, 4.806, 6.086], [3.911, 0.792, 6.756], [8.727, 9.536, 7.267], [6.432, 2.919, 9.546], [3.847, 7.892, 7.822], [0.759, 10.036, 11.518], [3.892, 2.138, 5.798], [4.679, 3.568, 7.81], [0.535, 7.675, 8.156], [0.061, 2.708, 6.347], [7.83, 3.118, 11.696], [7.195, 4.681, 5.848], [7.486, 8.92, 6.436], [1.434, 8.998, 8.4], [0.747, 5.16, 5.336], [7.19, 8.181, 15.619], [3.81, 9.864, 5.975], [0.018, 7.024, 9.532], [7.276, 0.542, 10.935], [9.055, 7.895, 13.767], [2.644, 3.874, 17.6], [7.202, 4.192, 7.386], [10.064, 4.243, 5.998], [6.145, 5.184, 10.968], [3.371, 5.592, 11.027], [5.148, 2.332, 8.739], [7.341, 6.294, 5.787], [0.371, 0.977, 8.602], [4.022, 2.465, 11.486], [1.904, 0.049, 10.442], [2.702, 7.331, 5.463], [9.688, 4.899, 7.449], [8.979, 2.593, 8.423], [5.714, 4.137, 5.37], [1.787, 5.934, 11.214], [3.57, 4.023, 11.299], [8.318, 4.784, 9.749], [9.943, 1.676, 7.471], [4.267, 6.437, 12.122], [5.21, 1.019, 7.752], [3.101, 1.814, 12.651], [9.944, 1.019, 23.822], [1.151, 10.34, 18.354], [10.09, 7.427, 16.165], [1.194, 3.412, 21.806], [2.947, 4.829, 22.287], [1.194, 2.167, 23.394], [8.2, 7.411, 23.397], [8.229, 3.093, 19.731], [6.446, 4.83, 22.287], [2.861, 0.927, 17.915], [0.889, 5.277, 18.336], [8.293, 8.502, 19.654], [10.083, 7.382, 19.791], [1.141, 8.757, 19.643], [8.249, 1.596, 18.301], [8.206, 8.661, 21.814], [0.688, 2.286, 17.785], [1.196, 5.94, 22.007], [9.947, 10.076, 22.3], [1.198, 8.661, 21.814], [1.144, 3.347, 19.55], [10.058, 2.084, 20.01], [9.95, 8.708, 23.776], [2.946, 8.71, 23.77], [8.196, 2.164, 23.392], [2.944, 3.462, 23.762], [0.373, 1.756, 14.921], [6.585, 5.888, 18.696], [9.945, 3.46, 23.767], [4.695, 0.691, 22.003], [8.817, 9.593, 17.962], [5.808, 5.573, 15.907], [4.856, 2.308, 17.803], [2.863, 4.593, 20.089], [4.76, 8.653, 19.633], [4.382, 3.946, 16.334], [4.698, 5.944, 21.999], [1.333, 9.79, 15.583], [6.443, 3.461, 23.758], [10.431, 4.645, 15.316], [2.944, 10.078, 22.296], [1.152, 3.223, 15.987], [2.951, 6.267, 23.815], [3.33, 6.114, 16.665], [8.198, 0.688, 22.008], [6.616, 0.363, 16.362], [4.461, 10.186, 18.215], [8.211, 7.048, 18.15], [2.945, 1.021, 23.818], [6.432, 4.586, 20.219], [1.193, 0.689, 22.009], [4.693, 3.418, 21.804], [6.445, 10.079, 22.295], [6.532, 9.878, 19.865], [6.447, 6.268, 23.814], [8.185, 4.577, 18.318], [8.201, 3.412, 21.806], [8.198, 5.941, 22.003], [4.615, 3.305, 19.655], [6.312, 0.827, 18.267], [4.694, 2.167, 23.388], [4.699, 7.414, 23.393], [9.946, 6.266, 23.819], [9.947, 4.827, 22.291], [5.435, 7.644, 17.761], [1.197, 7.412, 23.398], [6.475, 7.356, 20.042], [6.448, 8.71, 23.767], [2.962, 9.543, 20.208], [4.697, 8.666, 21.811], [6.443, 1.021, 23.816], [10.371, 6.394, 14.429], [6.967, 7.016, 12.527], [9.903, 4.56, 20.185], [9.294, 10.221, 15.201], [2.805, 3.866, 14.962], [6.319, 2.141, 19.872], [3.486, 6.982, 19.497], [3.58, 2.173, 14.367], [2.877, 2.044, 19.615], [8.823, 8.708, 16.364], [1.779, 7.71, 17.891], [9.643, 5.854, 18.78], [7.654, 1.169, 13.404], [9.945, 0.749, 18.64], [4.797, 4.903, 18.299], [1.633, 7.052, 14.579], [2.73, 5.84, 18.285], [4.444, 8.091, 15.001], [5.187, 2.742, 15.021], [2.84, 1.561, 16.038], [5.629, 7.382, 15.968], [7.678, 0.638, 15.038], [9.913, 9.871, 20.184], [1.441, 8.064, 16.099]]}, "structure_after_r2SCAN": {"cell_angstrom": [10.5, 10.5, 29.0], "elements": "O O O Si O O Si O O Si Si Si O O Si Si O Si O Si O Si Si Si O O Si O Si O O O Si Si O O Si O O Si O O Si O O O O O O O O O O Si O Si Si O O Si O O O O O O O O Si O O O O O O O Hf Hf Hf Hf Hf Hf O Hf O Hf O O O O Hf O Hf O O O Hf O O Hf O O O O O O Hf Hf O O O O Hf Hf O O O O O O O O O O Hf O O O O O Hf Hf Hf Hf O Hf O Hf O O O O O Hf O O O O O O Ga O Ga O Ga O Ga O O Mo O O O Mo Ga O Ga", "tags": "10010000100000111011110111110010001010000100001011110011000110000111010121122221211111121222112222112211111121212121211121222121221122221212122111111111111111111111111", "positions_angstrom": [[0.764, 10.78, 12.99], [1.394, 6.51, 7.435], [8.62, 4.161, 5.178], [0.517, 7.071, 11.075], [8.257, 10.079, 8.718], [5.277, 7.773, 5.65], [3.845, 8.242, 6.218], [9.301, 0.424, 6.616], [5.559, 7.83, 10.34], [4.896, 7.31, 8.928], [1.675, 0.043, 8.804], [8.517, 4.153, 8.306], [9.757, 8.275, 7.349], [2.667, 0.768, 7.767], [8.376, 10.123, 10.334], [7.003, 1.71, 11.974], [5.504, 2.301, 12.047], [6.628, 7.547, 6.504], [3.909, 6.123, 9.551], [0.511, 0.653, 14.555], [4.076, 1.97, 9.942], [8.442, 7.71, 12.31], [4.367, 3.67, 6.221], [5.762, 6.693, 11.522], [9.803, 0.15, 10.87], [9.741, 6.595, 12.045], [7.145, 4.013, 10.561], [0.835, 8.561, 11.59], [2.022, 5.938, 6.053], [6.277, 7.185, 8.071], [8.3, 8.632, 11.002], [3.202, 4.806, 6.086], [3.911, 0.792, 6.756], [8.727, 9.536, 7.267], [6.424, 2.956, 9.536], [3.847, 7.892, 7.822], [0.721, 10.186, 11.507], [3.892, 2.138, 5.798], [4.679, 3.568, 7.81], [0.535, 7.675, 8.156], [0.061, 2.708, 6.347], [7.847, 3.084, 11.682], [7.195, 4.681, 5.848], [7.486, 8.92, 6.436], [1.434, 8.998, 8.4], [0.747, 5.16, 5.336], [7.301, 9.212, 15.45], [3.81, 9.864, 5.975], [0.019, 7.068, 9.555], [7.181, 0.597, 10.794], [8.964, 8.204, 13.722], [2.743, 4.77, 17.394], [7.202, 4.192, 7.386], [10.064, 4.243, 5.998], [6.179, 5.204, 11.015], [3.342, 5.68, 11.038], [5.148, 2.332, 8.739], [7.341, 6.294, 5.787], [0.371, 0.977, 8.602], [4.006, 2.569, 11.471], [1.893, 0.108, 10.429], [2.702, 7.331, 5.463], [9.688, 4.899, 7.449], [8.979, 2.593, 8.423], [5.714, 4.137, 5.37], [1.782, 6.091, 11.261], [3.524, 4.107, 11.235], [8.322, 4.785, 9.75], [9.943, 1.676, 7.471], [4.275, 6.475, 12.133], [5.21, 1.019, 7.752], [3.135, 2.06, 12.741], [10.033, 1.962, 23.62], [1.186, 11.179, 18.174], [10.26, 7.958, 16.131], [1.284, 4.355, 21.604], [3.037, 5.772, 22.085], [1.284, 3.11, 23.192], [8.29, 8.354, 23.195], [8.322, 4.025, 19.544], [6.536, 5.774, 22.084], [2.926, 1.692, 17.877], [1.025, 6.168, 18.221], [8.35, 9.452, 19.479], [10.118, 8.284, 19.551], [1.206, 9.628, 19.46], [8.347, 2.524, 18.14], [8.295, 9.604, 21.612], [0.794, 3.119, 17.657], [1.286, 6.883, 21.804], [10.037, 11.019, 22.098], [1.288, 9.604, 21.611], [1.237, 4.253, 19.379], [10.142, 3.0, 19.843], [10.04, 9.651, 23.574], [3.035, 9.653, 23.568], [8.285, 3.108, 23.19], [3.034, 4.405, 23.56], [0.524, 2.249, 14.748], [6.65, 6.808, 18.462], [10.034, 4.404, 23.565], [4.785, 1.634, 21.801], [8.933, 10.492, 17.795], [5.927, 6.523, 15.726], [5.011, 3.283, 17.6], [2.973, 5.511, 19.891], [4.864, 9.577, 19.448], [4.443, 4.821, 16.105], [4.787, 6.887, 21.796], [1.581, 10.36, 15.462], [6.533, 4.404, 23.556], [10.437, 5.149, 15.209], [3.034, 11.021, 22.094], [1.24, 3.782, 15.78], [3.04, 7.21, 23.613], [3.39, 7.038, 16.452], [8.288, 1.631, 21.805], [6.705, 1.256, 16.214], [4.611, 11.096, 18.06], [8.252, 8.029, 17.845], [3.035, 1.964, 23.616], [6.515, 5.532, 19.996], [1.283, 1.632, 21.807], [4.783, 4.361, 21.601], [6.535, 11.022, 22.093], [6.639, 10.805, 19.691], [6.537, 7.211, 23.612], [8.288, 5.548, 18.126], [8.291, 4.355, 21.603], [8.288, 6.884, 21.801], [4.725, 4.233, 19.448], [6.407, 1.783, 18.047], [4.784, 3.11, 23.186], [4.788, 8.357, 23.191], [10.036, 7.209, 23.617], [10.037, 5.77, 22.089], [5.505, 8.602, 17.519], [1.287, 8.356, 23.196], [6.58, 8.269, 19.808], [6.538, 9.653, 23.565], [3.035, 10.496, 19.958], [4.786, 9.609, 21.609], [6.533, 1.964, 23.614], [10.422, 6.896, 14.377], [6.944, 7.108, 12.539], [9.988, 5.484, 19.988], [9.508, 10.648, 15.128], [2.849, 4.511, 14.769], [6.418, 3.081, 19.709], [3.655, 7.88, 19.303], [3.696, 2.789, 14.311], [2.989, 2.963, 19.445], [8.986, 9.222, 16.44], [1.88, 8.532, 17.769], [9.754, 6.756, 18.539], [7.488, 0.96, 13.259], [10.011, 1.645, 18.462], [4.866, 5.844, 18.079], [1.686, 7.586, 14.391], [2.853, 6.721, 18.116], [4.543, 9.003, 14.764], [5.248, 3.592, 14.835], [2.949, 2.269, 15.995], [5.723, 8.319, 15.749], [7.754, 0.707, 14.932], [9.992, 10.781, 20.011], [1.647, 8.62, 15.904]]}, "run_times": ["melt and quench of 2 cells with the learned potential PET-MAD, 64 runs (167 atoms): 2,276 to 6,122 s each on 4 vCPUs (AMD EPYC, Intel Xeon).", "r²SCAN relaxation, 128 runs (167 atoms): 87 to 890 s each on 16 vCPUs (AMD EPYC, Intel Xeon).", "HSE06 single point, 4 runs (167 atoms): 673 to 1,024 s each on 16 vCPUs (AMD EPYC, Intel Xeon)."]}